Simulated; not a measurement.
{"formula": "Fe2As", "space_group": "P4/nmm", "property": "the elastic constants, and the bulk, shear and Young's moduli", "method": {"name": "small strains, starting from the crystal as relaxed in revTPSS", "program": "VASP 6.6.1", "run_in": "revTPSS", "as_run": ["VASP strained the relaxed crystal, in revTPSS."], "in_general": "The cell is strained slightly along each independent direction, its atoms are relaxed, and the elastic constants are read from the stresses, in the ground state's own method and magnetic order. The moduli are Hill's means for a dense polycrystal at 0 K. They say how a perfect crystal gives at first, and nothing of when it yields or breaks. Our DFT code, VASP or ABINIT gives the forces and stresses, and our own scripts fit the constants to them. Outside our DFT code they also relax the atoms, and they correct VASP's stress for its cutoff."}, "notes": ["VASP strained the relaxed crystal, in revTPSS."], "caution": "Some of these results are doubtful; see the notes after them.", "values": {"bulk_modulus_in_GPa": null, "shear_modulus_in_GPa": null, "Young's_modulus_in_GPa": null}, "structure": {"origin_choice": 2, "cell": {"a": 3.513, "c": 5.955}, "sites": [["Fe", "2a", 0.75, 0.25, 0], ["Fe", "2c", 0.25, 0.25, 0.336], ["As", "2c", 0.25, 0.25, 0.7246]], "relaxed_in": "revTPSS", "starting_structure": "a measured one from the Crystallography Open Database"}, "notes_on_the_results": {"notes": ["Stiffness: no reliable result. A strained cell lies 2.5 meV per atom lower than it would if its stress were linear in the strain, so the stresses give no reliable elastic constants. That can happen where a strain lets an open shell's orbitals or spins settle into another state, or where the crystal is near an instability.", "A linear fit to the stresses all the same gives, in GPa, C₁₁ = 161, C₁₂ = 131, C₁₃ = 131, C₃₃ = 227, C₄₄ = 18.2, C₆₆ = 68.5 (atoms relaxed under strains of about 2%, x along a and y in the plane of a and b). Hill's mean of those gives a bulk modulus of 146 GPa and a shear modulus of 27.2 GPa. These numbers may be far off, and don't count as results."]}, "run_times": {"this_calculation": ["The learned potential PET-OMat, finite-difference Hessian to precondition DFT's relaxation, 5 runs (12 atoms): 12 to 13 s each on 4 vCPUs (AMD EPYC), summing to 63 s.", "VASP, revTPSS relaxation in a fixed cell for the elastic constants, 5 runs (12 atoms, 1,280 k-points, spin-polarised): from 50 min (4 steps) to 3.7 h (5 steps) on 32 vCPUs (AMD EPYC), summing to 12 h.", "Together these used 387 vCPU-hours."]}}